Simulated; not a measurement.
{"formula": "Tl2Zr2SnSe6", "space_group": "C2/m", "property": "refractive index and optical absorption", "method": {"name": "r²SCAN+rVV10 by independent particles, moved to HSE06's gap, without excitons, local fields, phonons or spin–orbit coupling", "program": "dft", "known_error": "In our tests on 54 crystals with direct gaps over 1.2 eV, it missed the refractive index measured below the gap by 3% on average, while Abbe numbers were about a quarter too high, and absorption near the edge was often only half the measured."}, "notes": ["If p, d or f levels of Tl form a band edge, spin–orbit coupling mixes them, which can brighten a weak or forbidden transition, though not one that parity forbids.", "The onsets share the error of HSE06's gap. In our tests on 150 semiconductors to which it gave 1 to 4 eV, HSE06 missed the measured gap by 0.3 eV on average, and was up to about 1 eV too narrow in ionic ones.", "Coordinates of k are in the reciprocal axes of the conventional cell.", "The remaining notes are on the crystal's structure and ground state.", "Without spin–orbit coupling, a narrow gap in r²SCAN+rVV10 of a compound of Sb, Te, Hg or Tl can be too wide as well as too narrow."], "structure": {"cell": {"a": 6.955, "b": 11.986, "c": 7.866, "beta": 105.72}, "sites": [["Tl", "4g", 0, 0.1583, 0], ["Zr", "4h", 0, 0.3334, 0.5], ["Sn", "2c", 0, 0, 0.5], ["Se", "4i", 0.2996, 0, 0.2965], ["Se", "8j", 0.2423, 0.1782, 0.7034]], "relaxed_in": "r²SCAN+rVV10", "starting_structure": "a calculated one from the Alexandria database"}, "values": {"refractive_index_at_long_wavelengths": 3.18, "electronic_permittivity": 10.1, "refractive_index_at_589_nm": 3.96, "refractive_index_at_589_nm_by_polarisation": {"along b": 3.81, "at 3° from c": 3.67, "nearly perpendicular to the bc plane": 4.4}, "birefringence_at_long_wavelengths": 0.238, "birefringence_at_589_nm": 0.734, "abbe_number": null, "onset_of_direct_absorption_at_1_per_μm_eV": 1.84, "onset_above_band_gap_eV": 0.36, "onset_of_direct_absorption_at_10_per_μm_eV": 1.96, "direct_absorption_at_589_nm_per_μm": 17, "efficiency_of_an_ideal_solar_cell_0.5_μm_thick_by_direct_absorption_percent": 20.1}, "ground_state": {"method": "r²SCAN+rVV10", "program": "dft", "energy_above_hull_meV_per_atom": 7, "magnetic_order": "none"}, "notes_on_the_results": {"notes": ["Every transition is moved up by 0.38 eV, which makes the least direct gap 1.81 eV, as in HSE06. The band gap in HSE06 is 1.48 eV, and without phonons nothing is absorbed between the two.", "The transition across r²SCAN+rVV10's least direct gap, at a point near k = (0.29, 0, 0.36), is weak: its Kane energy 2|p|²/m is 0.40 eV, as a mean over polarisations. The first transition at that point whose mean Kane energy is 1 eV or more lies 0.44 eV higher.", "The polarisations' onsets lie close together: their spread, from where one reaches 1 per μm to where all do, is 0.06 eV.", "Up to 9 eV, the mean ε₂, smoothed by 0.1 eV, has a peak of 14 at 4.9 eV.", "Light of 589 nm lies above the direct gap, so the index there is the real part of a complex one, which we haven't tested and which can change fast with the wavelength. The mean index doesn't rise from 656 nm to 486, where it is 4.21 and 3.70, so it has no Abbe number.", "Sunlight (AM1.5G) offers 29.6 mA/cm² above the band gap of 1.48 eV, of which a film 500 nm thick on a mirror, with no reflection at its front, absorbs 18.6 by direct transitions. With only the radiative loss of a perfect absorber with that gap, a film's efficiency would be 20.1%. With so indirect a gap a real film also absorbs with a phonon's help, as silicon does, and could be far more efficient."]}, "run_times": {"this_property": ["HSE06 single point with band energies (11 atoms, 48 k-points, bands at 7 k-points): 69 s on 16 vCPUs (Intel Xeon).", "r²SCAN+rVV10 single point with independent-particle optics (11 atoms, 63 k-points, 147 bands, k·p interpolation between the k-points): 2.1 min on 4 vCPUs (Intel Xeon).", "r²SCAN+rVV10 single point with independent-particle optics (11 atoms, 63 k-points, 1 k-point for the optics, 28 empty bands): 60 s on 4 vCPUs (Intel Xeon).", "Together these used 31 vCPU-minutes."]}}